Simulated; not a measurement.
{"formula": "NbPtTe5", "space_group": "Cmcm", "property": "Bader charges", "method": {"name": "r²SCAN+rVV10, with Bader's analysis of the density", "program": "our DFT code", "known_error": "In our tests on over 100 crystals, our DFT code's and VASP's mean charges of an element differed by 0.01 e in the median, and by about 0.3 e at most, in perchlorates, where our DFT code's match a calculation with all the electrons."}, "notes": ["Sites are numbered by element in the order of the structure's list, and are given only where an element's atoms differ by 0.05 e or more.", "A Bader charge is not an oxidation state: in a salt it's usually smaller, and in an alloy it also counts how the atoms share the space.", "Our own script averages the atoms' charges, and gives any maximum of the density on a bond between two like atoms of a non-metal or metalloid to those atoms.", "Electrons between the atoms, as in an electride, count as an atom's unless the density has a maximum there.", "The values leave out spin–orbit coupling."], "values": {"mean_charges_e": {"Pt": -0.47, "Nb": 1.29, "Te": -0.16}, "charges_of_unlike_sites_e": {"Te1": -0.39, "Te2": -0.26, "Te3": 0.05}, "mean_basin_volumes_Å3": {"Pt": 20.6, "Nb": 14.7, "Te": 32.3}}, "structure": {"cell": {"a": 3.748, "b": 13.556, "c": 15.494}, "sites": [["Pt", "4a", 0, 0, 0], ["Nb", "4c", 0, 0.4907, 0.25], ["Te", "4c", 0, 0.8332, 0.25], ["Te", "8f", 0, 0.1015, 0.1478], ["Te", "8f", 0, 0.3915, 0.0807]], "relaxed_in": "r²SCAN+rVV10", "starting_structure": "a calculated one, made by putting other elements into a structure from the Materials Project or the Crystallography Open Database and relaxing it with the learned potential PET-OMat"}, "ground_state": {"method": "r²SCAN+rVV10", "program": "our DFT code", "energy_above_hull_meV_per_atom": 0, "magnetic_order": "none"}, "run_times": {"this_property": ["Our DFT code, r²SCAN+rVV10 single point with Bader charges (14 atoms, 324 k-points): 31 s on 16 vCPUs (AMD EPYC)."]}}